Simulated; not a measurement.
{"formula": "Sr4Bi2O", "space_group": "P2_1/m", "property": "dielectric response", "method": {"name": "r²SCAN perturbation theory for the field, and r²SCAN+rVV10 finite displacements for the vibrations, at 0 K", "program": "dft", "known_error": "In our tests against measurements, in r²SCAN, electronic permittivities of main-group and closed-shell compounds were typically 4% too high (65 crystals), and static ones under 20 were 4% off (85, mostly measured at room temperature)."}, "notes": ["In our tests on crystals that have gaps under 1.5 eV and no Pb or Bi, the electronic permittivity was up to 40% off.", "The indices and the reflectance, at normal incidence, hold well below the gap and above the vibrations, and the polarisability is by Clausius and Mossotti's relation. A single permittivity is a mean over directions, and the single index and the reflectance follow from the mean electronic permittivity. The principal indices are listed lowest first, and the birefringence is their spread.", "Tensors have x along a and y in the plane of a and b, and a Born tensor is that of the atom at its site's listed position, with a row for each direction of the field. An element's sites are numbered in the structure's order.", "The listed frequencies are harmonic, at Γ and transverse, with each degenerate set given once. Stability away from Γ wasn't calculated.", "The remaining notes are on the crystal's structure and ground state.", "The ground state's two gaps alone don't show whether spin–orbit coupling has inverted the bands.", "Without spin–orbit coupling, the gap in r²SCAN+rVV10 of a compound of Pb, Bi or Po can be far wider than the real one, as it is in PbTe and Bi₂Te₃.", "With spin–orbit coupling a gap in r²SCAN+rVV10 is usually too narrow, unless the bands are inverted, so it needn't be nearer the real one than the gap without."], "caution": "Some of these results are doubtful; see the notes after them.", "values": {"static_permittivity": 18.7, "electronic_permittivity": 8.96, "ionic_permittivity": 9.71, "refractive_index": 2.99, "principal_refractive_indices": [2.903, 3.012, 3.064], "birefringence": 0.161, "reflectance_below_the_gap": 0.249, "electronic_polarisability_Å3_per_formula_unit": 41.1, "static_permittivity_tensor": [[18.4, 0, 1.1], [0, 23.3, 0], [1.1, 0, 14.3]], "electronic_permittivity_tensor": [[9.32, 0, 0.25], [0, 9.07, 0], [0.25, 0, 8.5]], "born_charges_e": [{"site": "Sr1", "mean": 2.3, "tensor": [[2.57, 0, -0.16], [0, 2.25, 0], [-0.21, 0, 2.07]]}, {"site": "Sr2", "mean": 2.3, "tensor": [[2.52, 0, 0.45], [0, 2.1, 0], [0.37, 0, 2.29]]}, {"site": "Sr3", "mean": 2.29, "tensor": [[2.18, -0.26, -0.06], [-0.29, 2.31, -0.08], [-0.14, -0.03, 2.39]]}, {"site": "Bi1", "mean": -2.9, "tensor": [[-2.52, 0, -0.06], [0, -2.91, 0], [-0.09, 0, -3.28]]}, {"site": "Bi2", "mean": -3.16, "tensor": [[-3.39, 0, -0.04], [0, -3.14, 0], [-0.03, 0, -2.95]]}, {"site": "O", "mean": -3.12, "tensor": [[-3.53, 0, -0.07], [0, -2.93, 0], [0.25, 0, -2.91]]}], "infrared_active_frequencies_cm-1": [45, 51, 51, 66, 77, 81, 89, 95, 96, 106, 108, 122, 131, 154, 196, 360, 378, 414], "permittivity_that_each_adds": [3.19, 0.03, 1.28, 0.02, 0.17, 0.65, 1.05, 0.59, 0.19, 0.65, 0.38, 0.18, 0.18, 0.09, 0.1, 0.32, 0.29, 0.34], "other_optical_frequencies_cm-1": [43, 46, 54, 55, 65, 66, 69, 69, 78, 81, 93, 102, 104, 116, 120, 143, 145, 195, 367, 376, 412], "highest_polar_longitudinal_frequency_cm-1": 437}, "structure": {"cell": {"a": 7, "b": 7.338, "c": 9.875, "beta": 110.8}, "sites": [["Sr", "2e", 0.0744, 0.25, 0.3461], ["Sr", "2e", 0.1292, 0.25, 0.953], ["Sr", "4f", 0.4925, 0.5085, 0.7327], ["Bi", "2e", 0.6936, 0.25, 0.0342], ["Bi", "2e", 0.8046, 0.25, 0.5829], ["O", "2e", 0.2852, 0.25, 0.2097]], "relaxed_in": "r²SCAN+rVV10", "starting_structure": "a calculated one from the Alexandria database"}, "ground_state": {"method": "r²SCAN+rVV10", "program": "dft", "energy_above_hull_meV_per_atom": 85, "magnetic_order": "none"}, "notes_on_the_results": {"notes": ["The least direct gap is only 0.50 eV in r²SCAN+rVV10, whose gaps are usually too narrow, and spin–orbit coupling is left out, so the electronic permittivity and the figures that follow from it may be far off.", "Of the 9.71 that the ions add to the mean permittivity, 3.19 comes from the vibration at 45 cm⁻¹ (kinetic energy 75% Sr and 24% Bi), 1.28 from that at 51 cm⁻¹ (90% Bi) and 1.05 from that at 89 cm⁻¹ (51% Bi and 48% Sr). The polar vibrations' mean frequency, weighted by what each adds and taken over inverse squares, is 62 cm⁻¹.", "The lowest optical vibration's kinetic energy is 75% Bi and 23% Sr, and the highest one's 92% O.", "Spin–orbit coupling more than halves the gap in r²SCAN+rVV10, so these values, which leave it out, may be far off.", "The structure's symmetry forbids piezoelectricity.", "The remaining notes are on the crystal's structure and ground state.", "The crystal lies 85 meV per atom above another structure of this formula, one from the Materials Project in space group I4mm."]}, "run_times": {"this_property": ["r²SCAN+rVV10 finite-difference Γ-point phonons with their ground state (14 atoms, 90 k-points): 9.3 min on 16 vCPUs (Intel Xeon).", "r²SCAN DFPT permittivity and Born charges with their ground state (14 atoms, 90 k-points, further k-points of its own for the field's response): 4.8 min on 16 vCPUs (Intel Xeon).", "Together these used 3.7 vCPU-hours."]}}